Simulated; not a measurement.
{"formula": "Cd2GeSiP4", "space_group": "I-4", "property": "Seebeck coefficient against doping and temperature", "of": {"carriers": "electrons"}, "method": {"name": "Boltzmann equation at a constant relaxation time, on r²SCAN's bands with spin–orbit coupling", "program": "The DFT code and BoltzTraP2 26.3.1"}, "notes": ["BoltzTraP2 interpolated the bands from 397 k-points that symmetry leaves distinct, and misses further points near the edges by about 1 meV.", "Each mass is that of one parabolic band with as many electrons and the same conductivity or Seebeck coefficient.", "The values without an axis are for grains of all orientations side by side.", "While one sign of carrier conducts, the coefficient depends on how the relaxation time changes with energy, and not on its length. The second set of values has scattering in proportion to the density of states, which in doped crystals missed measurements by more, nearly always falling short, and sometimes had the wrong sign.", "The highest power factor is sought among the dopings of 10¹⁷ to 10²¹ per cm³ that give the coefficient the carriers' own sign, and leave the Fermi level within 0.5 eV of the gap.", "Doping only moves the Fermi level in the static crystal's bands, which is crude at 10²¹ per cm³. Phonon drag and polarons are left out, and whether the crystal can be so doped or so heated isn't calculated.", "The remaining notes are on the crystal's structure and ground state.", "The gap in r²SCAN is typically 20 to 30% too narrow, by our tests."], "caution": "Some of these results are doubtful; see the notes after them.", "structure": {"cell": {"a": 5.728, "c": 10.65}, "sites": [["Cd", "2a", 0, 0, 0], ["Cd", "2c", 0, 0.5, 0.25], ["Ge", "2b", 0, 0, 0.5], ["Si", "2d", 0, 0.5, 0.75], ["P", "8g", 0.2101, 0.2561, 0.628]], "relaxed_in": "r²SCAN", "starting_structure": "a calculated one from the Open Quantum Materials Database"}, "values": {"net_doping_per_cm3": [1e+18, 1e+19, 1e+20, 1e+21], "seebeck_coefficient_microvolt_per_K": {"300 K": [-450, -266, -138, -44], "600 K": [-600, -404, -225, -84], "900 K": [-672, -474, -283, -118]}, "seebeck_coefficient_with_scattering_by_density_of_states_microvolt_per_K": {"300 K": [-345, -157, -32, -14], "600 K": [-474, -280, -115, -27], "900 K": [-557, -360, -177, -46]}, "seebeck_coefficient_by_axis_microvolt_per_K": {"a": {"300 K": [-450, -265, -135, -44], "600 K": [-598, -402, -224, -86], "900 K": [-671, -474, -283, -121]}, "c": {"300 K": [-450, -267, -144, -42], "600 K": [-604, -408, -229, -81], "900 K": [-672, -474, -282, -113]}}, "conductivity_over_relaxation_time_1e18_per_ohm_m_s": {"300 K": [0.088, 0.85, 6.9, 49], "600 K": [0.066, 0.65, 6.0, 46], "900 K": [0.053, 0.53, 5.1, 40]}, "conductivity_over_relaxation_time_by_axis_1e18_per_ohm_m_s": {"a": {"300 K": [0.087, 0.84, 6.8, 47], "600 K": [0.064, 0.63, 5.8, 44], "900 K": [0.052, 0.51, 4.9, 39]}, "c": {"300 K": [0.091, 0.88, 7.2, 54], "600 K": [0.069, 0.69, 6.4, 49], "900 K": [0.057, 0.57, 5.5, 43]}}, "undoped_seebeck_coefficient_microvolt_per_K": {"900 K": -186}, "undoped_seebeck_coefficient_with_scattering_by_density_of_states_microvolt_per_K": {"900 K": -225}, "undoped_seebeck_coefficient_by_axis_microvolt_per_K": {"a": {"900 K": -184}, "c": {"900 K": -190}}, "undoped_conductivity_over_relaxation_time_1e18_per_ohm_m_s": {"900 K": 0.00041}, "undoped_conductivity_over_relaxation_time_by_axis_1e18_per_ohm_m_s": {"a": {"900 K": 0.0004}, "c": {"900 K": 0.00044}}, "undoped_carriers_of_each_sign_per_cm3": {"900 K": 4500000000000000.0}, "fermi_level_above_the_conduction_band_bottom_eV": {"300 K": [-0.06, 0.0, 0.09, 0.27], "600 K": [-0.21, -0.09, 0.04, 0.25], "900 K": [-0.39, -0.21, -0.02, 0.22]}, "conductivity_mass_in_electron_masses": {"300 K": [0.32, 0.33, 0.41, 0.57], "600 K": [0.43, 0.43, 0.47, 0.62], "900 K": [0.53, 0.53, 0.55, 0.7]}, "seebeck_mass_in_electron_masses": {"300 K": [0.71, 0.77, 1.2, 1.5], "600 K": [1.1, 1.2, 1.3, 1.5], "900 K": [1.3, 1.3, 1.4, 1.5]}, "highest_power_factor_over_relaxation_time_1e10_W_per_m_K2_s": {"300 K": 14, "600 K": 38, "900 K": 60}, "doping_at_that_power_factor_per_cm3": {"300 K": 2e+20, "600 K": 4e+20, "900 K": 5e+20}, "seebeck_coefficient_at_that_power_factor_microvolt_per_K": {"300 K": -107, "600 K": -140, "900 K": -158}, "gap_of_these_bands_eV": 1.61}, "ground_state": {"method": "r²SCAN", "program": "dft", "energy_above_hull_meV_per_atom": 0, "magnetic_order": "none"}, "notes_on_the_results": {"notes": ["The bands have a gap of 1.61 eV, against a gap of 1.62 eV without spin–orbit coupling.", "Within 0.3 eV of their bottom, the conduction bands have minima at the zone-boundary point k = (0.5, 0.5, 0) (2 valleys), at Γ (one valley, 0.06 eV higher), at the zone-boundary point k = (0, 0, 1) (one valley, 0.09 eV higher) and at Γ (one valley, 0.17 eV higher). Here k is in the reciprocal axes of the conventional cell. Valleys with a barrier of under 15 meV between them count as one.", "The undoped values hang on the gap, and the coefficient above all on the assumption that electrons and holes have the same relaxation time. At 900 K they hold only for a perfect crystal, since a real one's defects can outnumber so few carriers. At 300 and 600 K the gap is too wide for the sums to give them."], "on_the_method": {"known_error": "In our only tests with gaps over 1 eV in r²SCAN, on three oxides and TiCoSb, whose gaps reach 2.2 eV, it fell short of all 14 measured coefficients, typically by a third."}}, "run_times": {"this_property": ["r²SCAN+SOC single point with band energies, 4 runs (8 atoms, 4×4×4 k-mesh): from 12 s (bands at 16 k-points) to 44 s (bands at 211 k-points) on 16 vCPUs (AMD EPYC), summing to 1.7 min.", "BoltzTraP2, band interpolation and Boltzmann transport (8 atoms, 16 bands, 397 irreducible k-points): 21 s on 4 vCPUs (AMD EPYC).", "BoltzTraP2, band interpolation and search for valleys (8 atoms, 16 bands, 397 irreducible k-points): 16 s on 4 vCPUs (AMD EPYC).", "Together these used 30 vCPU-minutes."]}}